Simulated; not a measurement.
{"formula": "Mn2RhSi", "space_group": "F-43m", "property": "optical response and colour of a metal", "method": {"name": "r²SCAN", "program": "dft", "known_error": "In our tests on 21 metals, its reflectance near 633 nm missed the measured one by 4 percentage points in the median, but by 19 to 28 in copper, TiN and AuAl₂, and in an earlier test by 38 in VN."}, "notes": ["The spectrum is that of independent particles, without local fields or spin–orbit coupling. The free electrons' damping isn't calculated, but taken as 0.1 eV. The transitions between bands are smeared by 0.1 eV, and their lifetimes, which would smooth peaks and dips, are left out.", "A reflectance is a flat surface's at normal incidence, and the colour is that of its mirror reflection in daylight. They and ε are means over polarisations. The film is free-standing and has that mean ε, and the sunlight is AM1.5G. The sphere is far smaller than the wavelength, and a value for a range is a mean over photon energy. The dip is the lowest clear local minimum from 390 to 750 nm, and its place is only rough.", "These are the figures of the magnetic order that is given, and can change much with that order. The plasma energy and colour can be far off if the moments are false. Its magnetic order, with its orbitals, has less symmetry than the structure, and so adds to any difference between polarisations. Domains, or warmth, would average that part out.", "The lowest plasmon is taken as the first energy at which ε₁ rises through zero with an ε₂ under 2, or under 5 if that zero is sharp. The strongest peak of energy loss can lie far higher. Over 8 eV ε₁ often grazes zero, so the plasmon can be many eV wide, and another zero could have counted. Its energy hasn't been tested against measurement.", "The remaining notes are on the crystal's structure and ground state.", "r²SCAN can give a metal moments that are too large, or that the real one lacks, and can choose the wrong order.", "r²SCAN's large moments on Mn made several metals' volumes over 5% too large in our tests."], "caution": "The crystal's structure or ground state is in some doubt; see the notes after the results.", "structure": {"cell": {"a": 5.948}, "sites": [["Mn", "4a", 0, 0, 0], ["Mn", "4c", 0.25, 0.25, 0.25], ["Rh", "4b", 0.5, 0.5, 0.5], ["Si", "4d", 0.75, 0.75, 0.75]], "relaxed_in": "r²SCAN", "starting_structure": "a calculated one from the Open Quantum Materials Database"}, "values": {"unscreened_plasma_energy_of_free_electrons_eV": 3.14, "lowest_plasmon_eV": 18.73, "interband_onset_eV": null, "reflectance_percent": {"450 nm": 48, "550 nm": 52, "633 nm": 49, "650 nm": 49}, "permittivity_at_633_nm": {"ε1": 8.2, "ε2": 20}, "dip_in_reflectance": {"wavelength_nm": 690, "reflectance_percent": 48}, "interband_ε2": {"0.5 eV": 38, "0.75 eV": 30, "1 eV": 31, "1.25 eV": 22, "1.5 eV": 19, "2 eV": 20, "3 eV": 14, "5 eV": 9.6}, "colour_CIELAB": {"L*": 76, "a*": -1, "b*": 3, "C*": 3}, "sunlight_absorbed_by_an_opaque_piece_percent": 48, "daylight_through_a_10_nm_film_percent": 22, "width_of_hyperbolic_range_eV": null, "absorption_of_a_small_sphere_in_water_um2_per_um3": {"400 to 700 nm": 13, "700 to 1350 nm": 5.5}, "mean_interband_ε2_from_800_to_2500_nm": 27}, "ground_state": {"method": "r²SCAN", "program": "dft", "energy_above_hull_meV_per_atom": 111, "magnetic_order": "antiferromagnetic", "kind_of_order_is_decided_in_this_method": false}, "notes_on_the_results": {"notes": ["The free electrons' plasma energy is 3.14 eV (3.2 at 35° from a, 3.2 at 45° from b and 3.0 at 55° from c). The mean ε₁ first rises through zero at 0.71 eV, but with an ε₂ of 33 that is too damped to count as a plasmon. The lowest zero that is sharp, or has little loss, is the plasmon at 18.73 eV.", "The mean ε₂ of the transitions between bands is already over 1 at 0.3 eV, the lowest energy that is looked at, so no onset is given. A clear window, in which it stays under 1 just above the plasmon, is looked for only where the plasmon lies under 5 eV.", "At 633 nm, depending on the polarisation, the reflectance runs from 48 to 50%, a contrast of 3 points by the unrounded values.", "The absorption of a small sphere of it in water has no strong, clear peak between 0.5 and 5 eV, but rises to 51 μm² per μm³ by 5 eV. The sphere's plasmon needs ε₁ near −3.5 and a small ε₂.", "From 1.04 eV to 1.41 eV, ε₁ is negative for one polarisation and positive for another, and that is the widest of several such stretches. But to count as hyperbolic it has to be larger in size than ε₂ in both, and no such range is 0.05 eV wide. Within that stretch it comes nearest at 1.25 eV, where ε is −5.2 + 27i at 55° from c and 4.0 + 20i at 35° from b.", "The order of its spins splits polarisations that the structure makes alike, so its contrast between polarisations and any hyperbolic range may owe something to that order, and aren't given as values.", "The remaining notes are on the crystal's structure and ground state.", "The magnetic order is undecided, since the lowest states are too close to rank with confidence.", "In its magnetic order, a distortion shifts atoms by up to 0.04 Å, which is averaged out in the structure that is given."]}, "run_times": {"this_property": ["r²SCAN single point with independent-particle optics (8 atoms, 2,048 k-points, 116 bands, k·p interpolation between the k-points, spin-polarised): 68 s on 16 vCPUs (AMD EPYC)."]}}